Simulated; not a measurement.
{"material": "a (100) superlattice of anatase TiO₂ and HfO₂, with 2 and 1 planes of cations in turn, stress-free", "wanted": "its permittivity, soft modes and gap, as a capacitor's dielectric", "series": ["a (100) superlattice of anatase TiO₂ and HfO₂, stress-free: the number of planes of each changes", "a (100) superlattice of anatase TiO₂ and another oxide, with 2 and 1 planes of cations in turn, stress-free: that oxide changes", "a (hkl) superlattice of anatase TiO₂ and HfO₂, with 2 and 1 planes of cations in turn, stress-free: the layers' plane changes"], "method": "Plane-wave PAW DFT in VASP 6.6.1 (a patched build, r10), at 0 K and without spin, in a neutral periodic cell, Ti₈Hf₄O₂₄. It has a cutoff of 600 eV, mostly the GW potentials, a correction for Pulay stress, and 8 k-points, moved a quarter of a step off Γ. The learned potential PET-MAD searched for distortions from 34 shaken starts, and PBEsol relaxed its lowest minimum. Each functional relaxed the atoms and the lattice itself, and went on downhill wherever a vibration at Γ was unstable, alone or with a strain, whose stiffness was taken from the learned potential. So only distortions with this cell's period were tried. Force constants are by central differences: along all 105 directions in PBEsol, and along the soft and polar ones (18 in r²SCAN+rVV10 and 17 in the LDA) in the others, with PBEsol's between the rest. Optical permittivities and Born charges are by perturbation theory, which VASP doesn't have for meta-GGAs. So each permittivity that is labelled r²SCAN+rVV10 has that functional's structure and forces, but PBEsol's optical part and Born charges on that structure. For fields of 1 MV/cm, the atoms are relaxed at fixed strain under the field's forces on their zero-field Born charges, with the symmetry that the field leaves. Gaps are on a finer mesh through Γ. A hybrid's is for the r²SCAN+rVV10 structure, as PBEsol's gap there plus the hybrid's change from it on a coarse mesh. The dielectric-dependent hybrid is PBE0 with its share of exact exchange set to 1 over PBEsol's mean optical permittivity there.", "definitions": "Permittivities are relative and at fixed strain, for one domain with classical ions at 0 K, and have no part from moving walls, hopping defects or carriers. a, b and c are the conventional axes of the ideal anatase structure, as this cell deforms them. Where it shears them, values along a, b and c are along the three perpendicular directions that lie nearest to them. A mean is a third of the trace. A numerical range is for every force constant being 0.1 eV/Å² stiffer or softer, and a permittivity is given as over a value where a direction that carries a dipole is too flat to resolve. The permittivity between two fields is the change in electric displacement over the change in field, each applied to the relaxed cell. An axis's soft mode is the lowest transverse vibration that gives at least a tenth of the ions' permittivity along it, or else the one that gives most. Where several give about a tenth, a slight change in the forces can change which that is. A negative frequency is an imaginary one. A polar distortion is one that allows a polarisation which the ions on their ideal sites wouldn't, and may be only a dopant's off-centring. Shifts are from the nearest ideal sites, less the anions' mean shift. Their polarisation has no part from the electrons, and includes that of the atoms that move around a dopant or vacancy, which isn't ferroelectricity. Space groups hold within 0.012 Å, and coordinations are Hoppe's effective ones. A cell's framework is the bonds of the cations on Ti's sites, up to 1.3 times each one's mean length. The cell counts as its phase while it keeps most of the ideal framework's bonds, gains few others, and keeps roughly its shape, so it may be tilted, distorted, or rebuilt around a dopant.", "known_errors": ["Against measurements, where the first method is judged by marks that were set beforehand. In these checks alone, a cell with any polar distortion counts as having a 1/ε of 0, since none of the measured crystals is ferroelectric.", "1/ε of rutile, anatase, SnO₂ and GeO₂ at room temperature, in r²SCAN+rVV10, PBEsol and the LDA: 7 values are off by a mean 27%, 31% and 21%, or with signs −23%, −31% and −19% (mark 20%). That misses.", "1/ε of rutile, titanates and BaZrO₃ under 50 K, in r²SCAN+rVV10, PBEsol and the LDA: 6 values are off by a mean 32%, 49% and 31%, or with signs −27%, −49% and −2.7% (mark 20%). That misses.", "1/ε between undoped oxides or their axes, in r²SCAN+rVV10, PBEsol and the LDA: 20 changes are off by 23%, 24% and 26% of their mean size (mark 50%); the sign is right in 20, 20 and 20 of 20 (mark 80%). That passes. Scored again afterwards, with each polar cell's own permittivity: 20 changes are off by 24%, 26% and 26% of their mean size; the sign is right in 20, 19 and 20 of 20.", "SrTiO₃'s permittivity between ±1 MV/cm at room temperature, from a fit that is probably extrapolated, and which of two directions in rutile a field lowers more, in r²SCAN+rVV10, PBEsol and the LDA: 1 value is off by 39%, 54% and 17%, or with signs 39%, 54% and 17% (mark 30%); the sign is right in 1, 1 and 1 of 1 (mark 100%). That misses.", "Undoped oxides' soft modes at room temperature, in r²SCAN+rVV10, PBEsol and the LDA: 11 values are off by a mean 17%, 27% and 15%, or with signs −14%, −27% and −9% (mark 15%). That misses.", "Undoped oxides' lattice constants at room temperature, in r²SCAN+rVV10, PBEsol and the LDA: 12 values are off by a mean 0.2%, 0.3% and 1.2%, or with signs −0.2%, −0.3% and −1.2% (mark 0.5%). That passes.", "Undoped oxides' optical permittivity, which for the first method is PBEsol's on its structure, in r²SCAN+rVV10, PBEsol and the LDA: 7 values are off by a mean 15%, 16% and 15%, or with signs 15%, 16% and 15% (mark 10%). That misses.", "Undoped oxides' gaps, mostly optical ones, in HSE06, the dielectric-dependent hybrid, r²SCAN+rVV10, PBEsol and the LDA: 18 values are off by a mean 8%, 6%, 29%, 42% and 40%, or with signs −2.6%, 3.0%, −29%, −42% and −40% (mark 10%); 11 changes are off by 38%, 20%, 38%, 48% and 43% of their mean size (mark 50%); the sign is right in 10, 11, 10, 9 and 10 of 11 (mark 80%). That passes.", "No superlattice has a check against measurements.", "A ferroelectric cell's permittivity is that of one frozen domain. So a dopant or strain that makes it more polar can lower it here, and yet raise it at room temperature, by bringing the Curie point nearer. No such permittivity has a check against measurements.", "A finer k-mesh moved a soft mode's force constant by up to 0.1 eV/Å² in rutile, anatase and SrTiO₃, which is about 3% of a permittivity of 100, and 30% of one of 1,000. Equivalent axes can differ by as much. Four cases were repeated whole on finer meshes, which moved their gaps by under 1%.", "In the first 63 repeats in Quantum ESPRESSO, with other potentials, PBEsol's 1/ε differed by a median 3%. Soft crystals differed more: KTaO₃'s permittivity was about 330 here and 2,500 there, and BaO's 109 and 75.", "The learned potential slightly favours polar forms. Of the first 135 cells that were searched again from another seed, two ended lower, by 1 and 4 meV per formula unit. "], "static_permittivity_normal_to_the_layers": {"r²SCAN+rVV10": 48.9, "PBEsol": 52.3, "LDA": 41.2}, "static_permittivity_along_a_b_c": {"r²SCAN+rVV10": [48.9, 90.5, 24.2], "PBEsol": [52.3, 114, 25.7], "LDA": [41.2, 63.7, 23.7]}, "mean_static_permittivity": {"r²SCAN+rVV10": 54.5, "PBEsol": 63.9, "LDA": 42.9}, "optical_permittivity_along_a_b_c": {"PBEsol on the r²SCAN+rVV10 structure": [6.01, 5.81, 5.54], "PBEsol": [6.01, 5.79, 5.54], "LDA": [6.02, 5.86, 5.56]}, "normal to the layers": {"static_permittivity's_numerical_range": {"r²SCAN+rVV10": [48.0, 49.9], "PBEsol": [51.2, 53.5], "LDA": [40.6, 41.8]}, "permittivity_between_fields_of_±1_MV_per_cm": {"r²SCAN+rVV10": 48.4, "PBEsol": 51.5, "LDA": 40.9}, "polarisation_gained_in_each_field_uC_per_cm2": {"r²SCAN+rVV10": [4.19, 4.19], "PBEsol": [4.47, 4.47], "LDA": [3.53, 3.53]}, "energy_stored_in_each_field_J_per_cm3": {"r²SCAN+rVV10": [2.08, 2.08], "PBEsol": [2.2, 2.2], "LDA": [1.75, 1.75]}}, "soft_mode_along_a_b_c_per_cm": {"r²SCAN+rVV10": [156, 57, 295], "PBEsol": [151, 54, 285], "LDA": [238, 56, 303]}, "its_share_of_the_ions'_permittivity": {"r²SCAN+rVV10": [0.15, 0.25, 0.71], "PBEsol": [0.15, 0.3, 0.74], "LDA": [0.7, 0.14, 0.65]}, "the_cell's_lowest_and_highest_optical_vibration_per_cm": {"PBEsol": [44, 876]}, "gap_eV": {"r²SCAN+rVV10": 2.76, "PBEsol": 2.36, "LDA": 2.37, "HSE06": 3.92, "dielectric-dependent hybrid": 3.94}, "dielectric-dependent_hybrid's_share_of_exact_exchange": 0.173, "space_group": {"r²SCAN+rVV10": "Imma", "PBEsol": "Imma", "LDA": "C2/m"}, "a_b_c_A": {"r²SCAN+rVV10": [3.841, 3.873, 9.853], "PBEsol": [3.837, 3.869, 9.883], "LDA": [3.812, 3.826, 9.817]}, "angles_deg": {"r²SCAN+rVV10": [90.0, 90.0, 90.0], "PBEsol": [90.0, 90.0, 90.0], "LDA": [90.0, 89.5, 90.0]}, "volume_per_formula_unit_A3": {"r²SCAN+rVV10": 36.64, "PBEsol": 36.68, "LDA": 35.8}, "mean_polar_shift_of_Ti_along_a_b_c_A": {"r²SCAN+rVV10": [0.0, 0.0, 0.0], "PBEsol": [0.0, 0.0, 0.0], "LDA": [0.0, 0.0, 0.0]}, "saddles_that_it_left": {"LDA": ["Imma, with a vibration of 56i per cm, for a gain of 0.51 meV per formula unit"]}, "what_explains_them_in_r²SCAN+rVV10": {"by_element": {"Ti": {"mean_bond_A": 1.969, "shortest_bond_A": 1.906, "coordination": 5.9, "largest_shift_A": 0.06, "mean_PBEsol_born_charge_along_a_b_c_e": [6.18, 6.24, 5.65]}, "Hf": {"mean_bond_A": 2.036, "shortest_bond_A": 1.998, "coordination": 5.9, "largest_shift_A": 0.07, "mean_PBEsol_born_charge_along_a_b_c_e": [6.11, 5.43, 5.15]}, "O": {"largest_shift_A": 0.11, "mean_PBEsol_born_charge_along_a_b_c_e": [-3.08, -2.99, -2.74]}}, "framework's_bonds": {"ideal": 72, "lost": 0, "new": 0}, "valence_edge": {"over_the_mean_potential_at_the_oxygen_cores_eV": 122.08, "elements'_shares": {"O": 0.97}}, "conduction_edge": {"over_the_mean_potential_at_the_oxygen_cores_eV": 124.84, "elements'_shares": {"Ti": 0.93}}}, "changes": {"from": "anatase TiO₂, stress-free", "1000 over the mean static permittivity": {"r²SCAN+rVV10": -2.7, "PBEsol": -3.6, "LDA": 0.9, "methods_agree_on_the_sign": "no"}, "the gap, in eV": {"r²SCAN+rVV10": 0.21, "PBEsol": 0.22, "LDA": 0.26, "HSE06": 0.23, "dielectric-dependent hybrid": 0.44, "methods_agree_on_the_sign": "yes"}}, "a_further_search": "A search three times as long as the first, from another seed, ended no more than 0.5 meV per formula unit lower in PBEsol.", "r²SCAN+rVV10_structure": {"cell_A": [[0.0, 7.746, 0.0], [5.762, -1.937, 4.926], [5.762, -1.937, -4.926]], "fractional_positions": {"Ti": "0.0011 0.0073 0.9971; 0.5011 0.0073 0.9971; 0.2511 0.2471 0.7573; 0.7511 0.2471 0.7573; 0.0822 0.9094 0.4196; 0.3322 0.6696 0.6594; 0.5822 0.9094 0.4196; 0.8322 0.6696 0.6594", "Hf": "0.1667 0.3264 0.3403; 0.4167 0.5903 0.0764; 0.6667 0.3264 0.3403; 0.9167 0.5903 0.0764", "O": "0.0806 0.1128 0.2094; 0.5806 0.1128 0.2094; 0.0017 0.2079 0.7989; 0.0028 0.8038 0.2072; 0.5017 0.2079 0.7989; 0.2528 0.4572 0.5538; 0.2517 0.0489 0.9579; 0.1667 0.1143 0.5524; 0.1667 0.5402 0.1265; 0.4167 0.3765 0.2902; 0.5028 0.8038 0.2072; 0.7528 0.4572 0.5538; 0.7517 0.0489 0.9579; 0.6667 0.1143 0.5524; 0.6667 0.5402 0.1265; 0.9167 0.3765 0.2902; 0.0816 0.7088 0.6178; 0.4167 0.8024 0.8643; 0.3306 0.4594 0.8628; 0.3316 0.8678 0.4588; 0.5816 0.7088 0.6178; 0.9167 0.8024 0.8643; 0.8306 0.4594 0.8628; 0.8316 0.8678 0.4588"}}, "notes_on_the_results": {"doubts": ["The functionals end in different space groups, which adds to their differences."]}, "run_times": ["a search with the learned potential PET-MAD, 2 runs (36 atoms): 121 to 228 s each on 16 vCPUs (AMD EPYC, Intel Xeon).", "PBEsol relaxation in VASP, 3 runs (36 atoms): 252 to 726 s each on 32 vCPUs (AMD EPYC).", "PBEsol forces on displaced atoms in VASP, 2 runs (36 atoms): 1,308 to 1,876 s each on 32 vCPUs (AMD EPYC).", "r²SCAN+rVV10 relaxation in VASP (36 atoms): 1,013 s on 32 vCPUs (AMD EPYC).", "PBEsol permittivity and Born charges by perturbation theory in VASP, 2 runs (36 atoms): 1,464 to 1,754 s each on 32 vCPUs (AMD EPYC).", "r²SCAN+rVV10 forces on displaced atoms in VASP, 2 runs (36 atoms): 1,072 to 1,356 s each on 32 vCPUs (AMD EPYC, Intel Xeon).", "r²SCAN+rVV10 relaxation under constant forces in VASP (36 atoms): 950 s on 32 vCPUs (AMD EPYC).", "r²SCAN+rVV10 levels on a fine mesh in VASP (36 atoms): 498 s on 32 vCPUs (AMD EPYC).", "PBEsol relaxation under constant forces in VASP (36 atoms): 367 s on 32 vCPUs (Intel Xeon).", "PBEsol levels on a fine mesh in VASP, 2 runs (36 atoms): 359 to 422 s each on 32 vCPUs (AMD EPYC, Intel Xeon).", "LDA relaxation in VASP, 3 runs (36 atoms): 194 to 1,205 s each on 32 vCPUs (AMD EPYC, Intel Xeon).", "LDA forces on displaced atoms in VASP, 3 runs (36 atoms): 314 to 985 s each on 32 vCPUs (AMD EPYC, Intel Xeon).", "LDA permittivity and Born charges by perturbation theory in VASP (36 atoms): 1,124 s on 32 vCPUs (Intel Xeon).", "LDA relaxation under constant forces in VASP (36 atoms): 346 s on 32 vCPUs (AMD EPYC).", "LDA levels on a fine mesh in VASP (36 atoms): 525 s on 32 vCPUs (Intel Xeon).", "HSE06 single point in VASP (36 atoms): 1,321 s on 32 vCPUs (AMD EPYC).", "dielectric-dependent hybrid single point in VASP (36 atoms): 1,307 s on 32 vCPUs (Intel Xeon)."]}